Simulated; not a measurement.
{"formula": "La2CrO2Se2", "space_group": "P-1", "property": "phonon spectrum", "method": {"name": "harmonic phonons by finite displacements in r²SCAN", "program": "The DFT code for the forces and phonopy 4.13 for the interpolation, with our own scripts for the force constants and sums", "known_error": "In our tests of r²SCAN on magnetic insulators, mostly with a U, the highest optical frequency at Γ, without any longitudinal shift, was typically 1% from the measured one and at worst 35% (17 crystals), and the entropy, which lacks the spins' part, up to 22% too low (4)."}, "notes": ["The force constants are from frozen waves at 8 distinct wavevectors, on a superlattice that is at least 7 Å across.", "The LO–TO splitting is from Born charges and ε∞ found by perturbation theory with PBEsol+U, on the crystal as relaxed in PBEsol+U, with a U of 2.8 eV on Cr, so the longitudinal modes and the highest frequency are less sure than the rest.", "The optical frequencies at Γ are without the shift of the longitudinal modes.", "The sums over the modes are given whether or not the crystal survives to each temperature, and leave out anharmonicity, thermal expansion and the spins' part.", "An instability between the calculated wavevectors could be missed, as could a weak one to a uniform strain.", "The Debye temperature is that of a Debye spectrum with the same mean frequency, and can lie far from the usual one, which rests on the sound waves.", "The dispersion's lines are in the reciprocal axes of the conventional cell, and run from Γ up to the wave that doubles the primitive cell. A point with * is interpolated, which is least sure for the lowest branches, and can make a real mode imaginary. At ζ = 0 the longitudinal modes have their shift for that direction. On a superlattice under 10 Å across, a low mode with * can be off by half or more, as one was in our test of HfVGe. Here the interpolation may well make the lowest modes too soft.", "Wavevectors q are in the reciprocal axes of the conventional cell.", "The remaining notes are on the crystal's structure and ground state.", "r²SCAN can choose the wrong magnetic order, or give one to a crystal that really has none.", "r²SCAN puts the magnetic metals Cr, Fe and Co too low in energy beside many of their compounds, so this crystal's energy above the hull may be too high."], "caution": "Some of these results are doubtful; see the notes after them.", "structure": {"cell": {"a": 3.992, "b": 6.1, "c": 6.68, "alpha": 68.43, "beta": 74.63, "gamma": 71.09}, "sites": [["La", "2i", 0.2061, 0.3548, 0.2552], ["Cr", "1a", 0, 0, 0], ["O", "2i", 0.1905, 0.691, 0.9206], ["Se", "2i", 0.4042, 0.7988, 0.3146]], "relaxed_in": "r²SCAN", "starting_structure": "a calculated one from the Open Quantum Materials Database"}, "values": {"has_imaginary_modes": false, "highest_frequency_cm-1": 529, "optical_frequencies_at_gamma_cm-1": [70, 86, 98, 103, 106, 118, 130, 138, 160, 173, 183, 233, 329, 340, 381, 383, 466, 501], "highest_longitudinal_frequency_at_gamma_cm-1": 529, "frequencies_at_zone_boundary_cm-1": {"q = (0, 0, 1/2)": [39, 63, 71, 72, 77, 89, 106, 110, 119, 129, 131, 149, 185, 192, 233, 332, 343, 385, 408, 492, 508], "q = (1/2, 0, 0)": [42, 77, 90, 100, 106, 112, 117, 127, 128, 140, 144, 160, 185, 193, 239, 309, 312, 422, 430, 488, 495], "q = (0, 1/2, 1/2)": [51, 68, 68, 73, 83, 90, 106, 114, 121, 143, 151, 161, 162, 188, 235, 329, 345, 376, 395, 498, 521], "q = (1/2, 0, 1/2)": [56, 81, 86, 95, 101, 110, 116, 124, 138, 138, 149, 156, 185, 195, 238, 308, 315, 428, 430, 486, 491], "q = (0, 1/2, 0)": [56, 62, 69, 75, 82, 94, 111, 124, 127, 131, 141, 147, 154, 198, 238, 329, 340, 384, 392, 500, 505], "q = (1/2, 1/2, 1/2)": [64, 85, 101, 104, 111, 112, 116, 119, 120, 138, 143, 162, 185, 196, 240, 291, 331, 416, 436, 486, 493], "q = (1/2, 1/2, 0)": [77, 85, 88, 95, 103, 111, 112, 126, 132, 133, 150, 160, 185, 198, 241, 293, 328, 416, 441, 482, 489]}, "dispersion_cm-1": {"(ζ, 0, 0)": {"ζ = 0": [0, 0, 0, 70, 98, 99, 103, 118, 129, 130, 140, 160, 173, 185, 234, 329, 374, 383, 420, 477, 501], "ζ = 1/8*": [15, 27, 47, 78, 90, 102, 117, 121, 130, 132, 138, 157, 172, 187, 233, 323, 358, 400, 426, 474, 500], "ζ = 1/4*": [42, 48, 65, 87, 98, 107, 119, 130, 134, 135, 145, 151, 172, 190, 232, 312, 340, 415, 432, 474, 498], "ζ = 3/8*": [47, 71, 73, 98, 102, 117, 118, 129, 131, 136, 146, 158, 180, 193, 236, 306, 324, 421, 432, 482, 497], "ζ = 1/2": [42, 77, 90, 100, 106, 112, 117, 127, 128, 140, 144, 160, 185, 193, 239, 309, 312, 422, 430, 488, 495]}, "(0, ζ, 0)": {"ζ = 0": [0, 0, 0, 70, 87, 98, 103, 110, 118, 130, 160, 166, 173, 186, 244, 329, 341, 383, 408, 491, 501], "ζ = 1/8*": [15, 22, 39, 72, 86, 96, 101, 110, 120, 130, 156, 164, 173, 188, 244, 330, 339, 385, 405, 492, 502], "ζ = 1/4*": [31, 42, 67, 80, 85, 91, 100, 108, 122, 131, 148, 157, 171, 192, 242, 331, 337, 387, 398, 495, 503], "ζ = 3/8*": [46, 58, 67, 80, 83, 95, 109, 114, 124, 132, 140, 151, 163, 197, 239, 330, 338, 387, 392, 498, 504], "ζ = 1/2": [56, 62, 69, 75, 82, 94, 111, 124, 127, 131, 141, 147, 154, 198, 238, 329, 340, 384, 392, 500, 505]}, "(0, 0, ζ)": {"ζ = 0": [0, 0, 0, 70, 93, 98, 103, 112, 130, 137, 144, 160, 173, 191, 233, 329, 342, 383, 410, 499, 501], "ζ = 1/8*": [14, 18, 27, 71, 90, 96, 104, 112, 128, 137, 141, 159, 176, 190, 233, 329, 342, 384, 409, 497, 502], "ζ = 1/4*": [26, 36, 52, 73, 85, 91, 105, 112, 124, 134, 138, 156, 183, 189, 233, 330, 342, 384, 409, 495, 505], "ζ = 3/8*": [35, 53, 68, 75, 81, 86, 106, 111, 120, 132, 133, 151, 186, 190, 233, 331, 343, 385, 408, 493, 507], "ζ = 1/2": [39, 63, 71, 72, 77, 89, 106, 110, 119, 129, 131, 149, 185, 192, 233, 332, 343, 385, 408, 492, 508]}}, "density_of_states": {"bin_width_cm-1": 40, "percent_of_modes": [1, 11, 23, 21, 10, 4, 0, 4, 5, 3, 6, 2, 8, 0]}, "mean_frequency_cm-1": 207, "mean_frequency_by_element_cm-1": {"La": 124, "Cr": 183, "O": 390, "Se": 119}, "debye_temperature_of_the_mean_frequency_K": 397, "widest_gap_cm-1": 44, "branch_groups": [{"branches": 14, "range_cm-1": [0, 201], "kinetic_energy_percent": {"Se": 42, "La": 40, "Cr": 15}}, {"branches": 1, "range_cm-1": [230, 247], "kinetic_energy_percent": {"Cr": 55, "La": 23, "O": 21}}, {"branches": 4, "range_cm-1": [291, 448], "kinetic_energy_percent": {"O": 94}}, {"branches": 2, "range_cm-1": [456, 529], "kinetic_energy_percent": {"O": 89}}], "zero_point_energy_meV_per_atom": 38.5, "vibrational_free_energy_meV_per_atom": {"50 K": 38, "100 K": 34, "200 K": 16, "298 K": -13, "600 K": -141, "1000 K": -369}, "vibrational_entropy_J_per_K_mol_atoms": {"50 K": 3.8, "100 K": 11.3, "200 K": 23.4, "298 K": 31.9, "600 K": 48.3, "1000 K": 60.8}, "isochoric_heat_capacity_J_per_K_mol_atoms": {"50 K": 7.4, "100 K": 14.3, "200 K": 20.2, "298 K": 22.4, "600 K": 24.2, "1000 K": 24.7}, "isochoric_specific_heat_at_298_K_J_per_g_K": 0.302, "mean_on_site_force_constant_N_per_m": {"La": 157, "Cr": 138, "O": 152, "Se": 73}, "rms_displacement_along_one_axis_at_298_K_Å": null, "rms_displacement_along_one_axis_at_0_K_Å": null, "rms_displacement_by_axis_at_298_K_Å": null}, "ground_state": {"method": "r²SCAN", "program": "dft", "energy_above_hull_meV_per_atom": 7, "magnetic_order": "antiferromagnetic"}, "notes_on_the_results": {"notes": ["No mode is imaginary at the wavevectors that were calculated. Between them the interpolation dips to 7i cm⁻¹ in a few modes, which is probably its own error.", "The zone's boundary is listed only where a wave doubles the cell. The softest mode there has 66% of its kinetic energy on La, 16% on Se and 12% on Cr, and moves the atoms mostly along a.", "The displacements are unsettled and may be far off, and the sums at 50 to 200 K are less sure than the rest, since they rest on the longest waves, which the interpolation makes too soft.", "The forces are those of its calculated antiferromagnetic order at 0 K.", "The remaining notes are on the crystal's structure and ground state.", "The crystal's relaxation began in space group C2/m with 7 atoms in the primitive cell, and didn't keep that symmetry.", "The pattern of the opposed spins is in doubt, since the order that was lowest in rougher runs seems to lack a change of structure by which the ground state gained.", "Without a U, the gap in r²SCAN of a compound with moments on an open d shell can be several times too narrow."]}, "run_times": {"this_property": ["r²SCAN single point, 109 runs (spin-polarised): from 36 s (14 atoms, 240 k-points) to 5.8 min (28 atoms, 120 k-points) on 16 vCPUs, summing to 3.8 h.", "PBEsol+U single point, 4 runs (14 atoms, spin-polarised): from 15 s (3×3×3 k-mesh, light settings) to 27 s (36 k-points) on 4 vCPUs (Intel Xeon), summing to 77 s.", "PBEsol+U single point (14 atoms, 175 k-points, spin-polarised): 12 s on 16 vCPUs (AMD EPYC).", "PBEsol+U search for the lowest filling of the orbitals, 2 runs (14 atoms, 12 k-points, spin-polarised, light settings): 9 to 63 s each on 4 vCPUs (Intel Xeon).", "PBEsol+U relaxation (14 atoms, 36 k-points, spin-polarised, 6 steps): 23 s on 16 vCPUs (Intel Xeon).", "PBEsol+U single point with band energies, 3 runs (14 atoms, 175 k-points, spin-polarised): from 12 s (bands at 30 k-points) to 52 s (bands at 156 k-points) on 16 vCPUs, summing to 1.9 min.", "PBEsol+U DFPT permittivity and Born charges with their ground state (14 atoms, 100 k-points, further k-points of its own for the field's response, spin-polarised): 2.7 min on 16 vCPUs (Intel Xeon).", "phonopy, phonon spectrum and thermal properties from given force constants (7 atoms): 3 s on 4 vCPUs (AMD EPYC).", "phonopy, phonon density of states from given force constants (7 atoms): 2 s on 4 vCPUs (AMD EPYC).", "phonopy, phonon dispersion from given force constants (7 atoms): 2 s on 4 vCPUs (AMD EPYC).", "Together these used 63 vCPU-hours."]}}